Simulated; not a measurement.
{"formula": "Ca2AgSbO6", "space_group": "P2_1/m", "property": "large polarons", "method": {"name": "r²SCAN, by Fröhlich's model and Feynman's solution of it, from the band masses, the Born charges and the vibrations at Γ", "program": "dft", "known_error": "In our tests on six simple semiconductors and halides, the electrons' coupling lay within 20% of the value that follows from measurements in five (listed by Devreese, arXiv:cond-mat/0004497) and was half of it in CuCl (whose measured phonon we took from memory), and holes, edges of d or f bands and compounds of Pb, Bi or Po weren't tested."}, "notes": ["Spin–orbit coupling is left out. Where an edge is made of the levels of Sb, other than s levels, it can change that carrier's mass severalfold, and the other values change with the mass.", "Masses are in electron masses, at the polar phonons' energy from each band edge, and α is the Fröhlich coupling. The model leaves out short-range forces, which can trap a carrier whatever its α.", "Here k is in the reciprocal vectors of the cell that is given.", "The remaining notes are on the crystal's structure and ground state.", "In our tests on oxides and fluorides of Cu or Ag that is beyond divalent, the gap in r²SCAN was typically 45 to 65% narrower than HSE06's, which may itself be too wide."], "caution": "Some of these results are doubtful; see the notes after them.", "values": {"electron_frohlich_coupling": 1.8, "electron_polaron_binding_meV": 105, "electron_polaron_mass_m_e": 1.7, "hole_frohlich_coupling": null, "hole_polaron_binding_meV": null, "hole_polaron_mass_m_e": null, "mean_longitudinal_polar_phonon_meV": 57}, "structure": {"cell": {"a": 5.706, "b": 7.594, "c": 6.05, "beta": 102.91}, "sites": [["Ag", "2a", 0, 0, 0], ["Ca", "2e", 0.0303, 0.25, 0.5776], ["Ca", "2e", 0.5439, 0.25, 0.0445], ["Sb", "2d", 0.5, 0, 0.5], ["O", "2e", 0.5933, 0.25, 0.4437], ["O", "2e", 0.9034, 0.25, 0.9299], ["O", "4f", 0.157, 0.0415, 0.3294], ["O", "4f", 0.3776, 0.0536, 0.7668]], "relaxed_in": "r²SCAN", "starting_structure": "a calculated one from the Materials Project"}, "ground_state": {"method": "r²SCAN", "program": "dft", "energy_above_hull_meV_per_atom": 51, "magnetic_order": "none"}, "notes_on_the_results": {"notes": ["ε∞ is 6.42 and ε₀ is 14.7, and 1/ε∞ − 1/ε₀, as a mean over directions, is 0.0918. The longitudinal polar modes that screen most lie between 34 and 87 meV.", "Electrons, at the zone-boundary point k = (0, 0, 0.5): the conductivity mass is 1.1, and α uses ⟨√m⟩² = 1.4. Summed over the polar modes, α is 1.80, and with a mean phonon of 57 meV the length √(ħ/2mω) is 7.0 Å. The polaron is bound by 105 meV, and its mass is 1.7. With the band's anisotropy, the coupling is taken to add to the polaron's mass as α = 2.13 would in a round band. By direction and band, the masses run from about 0.77 to 6.7 or more, so one mass stands for them only roughly.", "Holes, at the zone-boundary point k = (0.5, 0, −0.5): the conductivity mass is 3.0, and α uses ⟨√m⟩² = 5.4, over 2 bands. Summed over the polar modes, α is 3.21, and with a mean phonon of 56 meV the length √(ħ/2mω) is 3.6 Å. The polaron is bound by 189 meV, and its mass is 16. With the band's anisotropy, the coupling is taken to add to the polaron's mass as α = 5.48 would in a round band. The bands' mixing, which is left out, would make the polaron heavier. By direction and band, the masses run from about 1.1 to 55 or more, so one mass stands for them only roughly. So heavy a carrier, with so short a length, may really be a small polaron, which this model doesn't describe. None of these numbers for the holes counts as a value, since in r²SCAN another valley at a point near k = (0.5, 0.31, −0.5), or a flat stretch of the band, lies within 0.05 eV of their edge, and the model leaves that out.", "With so narrow a calculated gap, ε∞ and a light band's mass can be far off, and the polarons' values with them."]}, "run_times": {"this_property": ["r²SCAN DFPT Γ-point phonons, permittivity and Born charges with their ground state (20 atoms, 90 k-points, further k-points of its own for the field's response): 2.4 min on 16 vCPUs (Intel Xeon).", "r²SCAN single point with band energies, 5 runs (20 atoms, 90 k-points): from 4 s (bands at 15 k-points) to 36 s (bands at 105 k-points) on 16 vCPUs, summing to 96 s.", "Together these used 64 vCPU-minutes."]}}